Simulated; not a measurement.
{"formula": "La2TeS", "space_group": "R-3m", "property": "optical response and colour of a metal", "method": {"name": "r²SCAN+rVV10", "program": "dft", "known_error": "In our tests on 21 metals, its reflectance near 633 nm missed the measured one by 4 percentage points in the median, but by 19 to 28 in copper, TiN and AuAl₂, and in an earlier test by 38 in VN."}, "notes": ["The spectrum is that of independent particles, without local fields or spin–orbit coupling. The free electrons' damping isn't calculated, but taken as 0.1 eV. The transitions between bands are smeared by 0.1 eV, and their lifetimes, which would smooth peaks and dips, are left out.", "A reflectance is a flat surface's at normal incidence, and the colour is that of its mirror reflection in daylight. They and ε are means over polarisations. The film is free-standing and has that mean ε, and the sunlight is AM1.5G. The sphere is far smaller than the wavelength, and a value for a range is a mean over photon energy. The dip is the lowest clear local minimum from 390 to 750 nm, and its place is only rough.", "r²SCAN+rVV10 misplaces the f levels of La, so the transitions from or to them are unreliable.", "The lowest plasmon is taken as the first energy at which ε₁ rises through zero with an ε₂ under 2, or under 5 if that zero is sharp. The strongest peak of energy loss can lie far higher. Over 8 eV ε₁ often grazes zero, so the plasmon can be many eV wide, and another zero could have counted. Its energy hasn't been tested against measurement."], "structure": {"cell": {"a": 4.315, "c": 21.823}, "sites": [["La", "6c", 0, 0, 0.2367], ["Te", "3a", 0, 0, 0], ["S", "3b", 0, 0, 0.5]], "relaxed_in": "r²SCAN+rVV10", "starting_structure": "a calculated one from the Alexandria database"}, "values": {"unscreened_plasma_energy_of_free_electrons_eV": 2.19, "least_unscreened_plasma_energy_over_polarisations_eV": 1.2, "polarisation_of_plasmon_and_onset": "across c", "lowest_plasmon_eV": 11.09, "interband_onset_eV": null, "reflectance_percent": {"450 nm": 18, "550 nm": 16, "633 nm": 37, "650 nm": 44}, "permittivity_at_633_nm": {"ε1": -1.2, "ε2": 3.1}, "dip_in_reflectance": {"wavelength_nm": 520, "reflectance_percent": 15}, "interband_ε2": {"0.5 eV": 81, "0.75 eV": 40, "1 eV": 25, "1.25 eV": 18, "1.5 eV": 7.9, "2 eV": 2.9, "3 eV": 4.0, "5 eV": 7.2}, "plasmonic_quality_−ε1/ε2_at_633_nm": 0.4, "colour_CIELAB": {"L*": 50, "a*": 21, "b*": 2, "C*": 21}, "sunlight_absorbed_by_an_opaque_piece_percent": 51, "daylight_through_a_10_nm_film_percent": 74, "width_of_hyperbolic_range_eV": 0.19, "absorption_of_a_small_sphere_in_water_um2_per_um3": {"400 to 700 nm": 23, "700 to 1350 nm": 13}, "mean_interband_ε2_from_800_to_2500_nm": 33}, "ground_state": {"method": "r²SCAN+rVV10", "program": "dft", "energy_above_hull_meV_per_atom": 2, "magnetic_order": "none"}, "notes_on_the_results": {"notes": ["The free electrons' plasma energy is 2.19 eV (2.5 across c and 1.2 along c). The plasmon is given for light polarised across c, where the crystal conducts best. That polarisation's ε₁ first rises through zero at 0.24 eV, but with an ε₂ of 69 that is too damped to count as a plasmon. The lowest zero that is sharp, or has little loss, is the plasmon at 11.09 eV.", "Up to 8 eV, the mean ε₂ of the transitions between bands has local peaks of 89 at 0.6 eV and 8.2 at 5.3 eV. For light polarised across c, the ε₂ of the transitions between bands is already over 1 at 0.3 eV, the lowest energy that is looked at, so no onset is given. A clear window, in which it stays under 1 just above the plasmon, is looked for only where the plasmon lies under 5 eV.", "Between 0.5 and 5 eV, a small sphere of it in water absorbs with its most prominent peak at 1.83 eV, where its cross-section for each volume is 56 μm² per μm³ and ε is −2.9 + 2.7i for the polarisation that absorbs most. The sphere's plasmon needs ε₁ near −3.5 and a small ε₂.", "From 0.76 eV to 0.95 eV the crystal is hyperbolic: ε₁ is negative for one polarisation and positive for another, and in both larger in size than ε₂. The loss matters least at 0.89 eV, where ε is −36 + 26i across c and 35 + 25i along c. Its lower end is set by the negative ε₁, and just beyond it ε is −53 + 55i across c. Its upper end is set by the positive ε₁, and just beyond it ε is 33 + 34i along c."]}, "run_times": {"this_property": ["r²SCAN+rVV10 single point with independent-particle optics (4 atoms, 500 k-points, 80 bands, k·p interpolation between the k-points): 40 s on 4 vCPUs (AMD EPYC)."]}}